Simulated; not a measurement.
{"formula": "CaLaMg14", "space_group": "P-6m2", "property": "Bader charges", "method": {"name": "r²SCAN, with Bader's analysis of the density", "program": "our DFT code", "known_error": "In our tests on over 100 crystals, our DFT code's and VASP's mean charges of an element differed by 0.01 e in the median, and by about 0.3 e at most, in perchlorates, where our DFT code's match a calculation with all the electrons."}, "notes": ["Sites are numbered by element in the order of the structure's list, and are given only where an element's atoms differ by 0.05 e or more.", "A Bader charge is not an oxidation state: in a salt it's usually smaller, and in an alloy it also counts how the atoms share the space.", "Our own script averages the atoms' charges, and gives any maximum of the density on a bond between two like atoms of a non-metal or metalloid to those atoms.", "Electrons between the atoms, as in an electride, count as an atom's unless the density has a maximum there."], "caution": "The crystal's structure or ground state is in some doubt; see the notes after the results.", "values": {"mean_charges_e": {"Ca": 1.16, "La": -0.97, "Mg": -0.01}, "charges_of_unlike_sites_e": {"Mg1": 0.52, "Mg2": -0.42, "Mg3": 0.24, "Mg4": -0.12}, "mean_basin_volumes_Å3": {"Ca": 16.6, "La": 45.2, "Mg": 24.4}}, "structure": {"cell": {"a": 6.688, "c": 10.405}, "sites": [["Ca", "1a", 0, 0, 0], ["La", "1b", 0, 0, 0.5], ["Mg", "2h", "1/3", "2/3", 0.2553], ["Mg", "3j", 0.5031, 0.4969, 0], ["Mg", "3k", 0.5074, 0.4926, 0.5], ["Mg", "6n", 0.8272, 0.1728, 0.2484]], "relaxed_in": "r²SCAN", "starting_structure": "a calculated one from the Alexandria database"}, "ground_state": {"method": "r²SCAN", "program": "our DFT code", "energy_above_hull_meV_per_atom": 100, "magnetic_order": "none"}, "notes_on_the_results": {"notes": ["The remaining notes are on the crystal's structure and ground state.", "Learned potentials relaxed some other structures of this formula and put them higher, and DFT didn't calculate them, so one may still be lower."]}, "run_times": {"this_property": ["Our DFT code, r²SCAN single point with Bader charges (16 atoms, 700 k-points): 29 s on 16 vCPUs (AMD EPYC)."]}}